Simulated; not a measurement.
{"formula": "Sr2RuPtIn4", "space_group": "Amm2", "property": "plasma frequency and Fermi velocity", "method": {"name": "r²SCAN", "program": "The DFT code and BoltzTraP2 26.3.1", "known_error": "In our tests on 28 metals, its plasma frequencies missed the measured ones by 13% in the median and were mostly too high, most of all in the magnets Fe and FeSn, at 1.7 and 2.6 times the measured."}, "notes": ["BoltzTraP2 interpolated the bands from 1212 irreducible k-points. The sums over the Fermi surface are at 300 K, without spin–orbit coupling. The plasma frequency is Drude's, unscreened. All electrons are taken to have one mean free path λ, which isn't calculated. Correlations that make electrons heavier are left out."], "values": {"plasma_frequency_eV": 3.85, "rms_fermi_velocity_1e5_m_per_s": 5.03, "resistivity_times_mean_free_path_1e-16_ohm_m2": 17.7, "lowest_plasma_frequency_eV": 2.67, "highest_plasma_frequency_eV": 4.65, "resistivity_times_mean_free_path_along_best_axis_1e-16_ohm_m2": 12.1, "resistivity_times_mean_free_path_along_worst_axis_1e-16_ohm_m2": 34.1}, "structure": {"cell": {"a": 8.006, "b": 4.403, "c": 11.149}, "sites": [["Sr", "2a", 0, 0, 0], ["Sr", "2b", 0.5, 0, 0.117], ["Ru", "2a", 0, 0, 0.2762], ["Pt", "2b", 0.5, 0, 0.8381], ["In", "4c", 0.1921, 0, 0.7132], ["In", "4c", 0.3, 0, 0.4]], "relaxed_in": "r²SCAN", "starting_structure": "a calculated one from the Open Quantum Materials Database"}, "ground_state": {"method": "r²SCAN", "program": "dft", "energy_above_hull_meV_per_atom": 98, "magnetic_order": "none"}, "notes_on_the_results": {"notes": ["The plasma frequency is 4.65 eV along b, 3.96 along a and 2.67 along c, with a root mean square of 3.85. On their own k-mesh, these sums have 0.55 states per eV and atom at the Fermi level.", "The resistivity times λ is 12.1 × 10⁻¹⁶ Ω m² along b, 17.5 along a and 34.1 along c, with a harmonic mean of 17.7."]}, "run_times": {"this_property": ["r²SCAN single point with band energies (8 atoms, 240 k-points, bands at 88 k-points): 41 s on 4 vCPUs (Intel Xeon).", "r²SCAN single point with band energies, 6 runs (8 atoms, 240 k-points): from 22 s (bands at 320 k-points) to 83 s (bands at 1,212 k-points) on 16 vCPUs, summing to 3.9 min.", "BoltzTraP2, band interpolation and Boltzmann transport, 4 runs (8 atoms, 6 bands): from 4 s (88 irreducible k-points) to 9 s (1,212 irreducible k-points) on 4 vCPUs (AMD EPYC), summing to 22 s.", "Together these used 67 vCPU-minutes."]}}